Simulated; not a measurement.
{"series": "Wet etching by water, with 3 further water molecules: MH₃–M′H₃", "what_changes": "the elements M and M′", "about": "These values are gathered from the members' own records, and the series may have further members that aren't given here. A pair of members is compared in the methods that have both. The methods disagree on it if two put it in opposite orders, each by more than any stated margin, and it's otherwise too close to tell if one is within that margin. Signs are counted likewise. A percentage is null where the mean size is within the margin. Agreement between methods doesn't show that they're right.", "quantities": [{"quantity": "the free-energy barrier at 25 °C, in kJ/mol, as the largest rise from the separate reactants, their complex or an intermediate", "methods_and_checks": ["Each cluster is a free molecule, whose name gives the bond that breaks after a dash, or as atoms 1 and 2 of its SMILES, and one step's rate isn't a film's etch rate. The functionals' values are def2-TZVPD single points by PySCF 2.15.1, in SMD water unless another continuum is named, on B3LYP-D4's structures, which a learned potential proposed, and with B3LYP-D4's vibrations. Any CCSD(T) is Psi4 1.11's DLPNO, with MP2's correction to the basis limit and ωB97M-V's solvation. The separate reactants are the cluster alone, and the etchant with its waters, each at 1 mol/L but for water, which is pure. Every method's barrier is along the path whose top is the lowest found by ωB97M-V, though it may start from a minimum beside that path, and every method's highest free energy is on that same path, which needn't be the lowest by the other methods. These calculations missed their check against measurements. ωB97M-V's barriers are 13 kJ/mol (17%) off on average for molecules in water, and order 49 of 53 clearly different pairs rightly, but its differences are about as far off as the measured ones are large. Against films' etch rates it's 27 kJ/mol (30%) off for Si, Ge and their compounds, and 44 (54%) too low for metals' oxides. It orders only 24 of 35 clear pairs of films rightly, and wrongly makes nitride faster than silica in dilute HF, and Ge slower than Si in H₂O₂."], "members": [{"member": "SiH₃–SiH₃", "note": "Direct.", "ωB97M-V": 132.0, "PBE0-D3(BJ)": 127.3, "r²SCAN-D4": 124.6, "LC-ωPBE-D3(BJ)": 141.9, "CCSD(T)": 149.2, "ωB97M-V in C-PCM": 143.1}, {"member": "SiH₃–GeH₃", "note": "Direct.", "ωB97M-V": 107.8, "PBE0-D3(BJ)": 100.8, "r²SCAN-D4": 96.5, "LC-ωPBE-D3(BJ)": 117.9, "CCSD(T)": 121.2, "ωB97M-V in C-PCM": 116.7}, {"member": "GeH₃–SiH₃", "note": "Direct.", "ωB97M-V": 195.6, "PBE0-D3(BJ)": 194.1, "r²SCAN-D4": 195.5, "LC-ωPBE-D3(BJ)": 207.3, "CCSD(T)": 213.7, "ωB97M-V in C-PCM": 210.5}, {"member": "GeH₃–GeH₃", "note": "Direct. Its record lists a doubt.", "ωB97M-V": 165.8, "PBE0-D3(BJ)": 169.1, "r²SCAN-D4": 165.3, "LC-ωPBE-D3(BJ)": 182.2, "ωB97M-V in C-PCM": 184.1}, {"member": "SiH₃–SnH₃", "note": "Direct.", "ωB97M-V": 76.5, "PBE0-D3(BJ)": 73.8, "r²SCAN-D4": 67.0, "LC-ωPBE-D3(BJ)": 92.0, "CCSD(T)": 84.9, "ωB97M-V in C-PCM": 77.9}, {"member": "GeH₃–SnH₃", "note": "Direct. Its record lists a doubt.", "ωB97M-V": 140.6, "PBE0-D3(BJ)": 135.4, "r²SCAN-D4": 129.4, "LC-ωPBE-D3(BJ)": 151.0, "CCSD(T)": 149.1, "ωB97M-V in C-PCM": 148.6}], "agreement": {"margin": 4.0, "all methods": {"on_each_member's_sign": {"agree": 6, "disagree": 0}, "on_each_pair's_order": {"agree": 14, "disagree": 0, "too_close_to_tell": 1}}, "PBE0-D3(BJ) against ωB97M-V": {"on_each_member's_sign": {"agree": 6, "disagree": 0}, "on_each_pair's_order": {"agree": 15, "disagree": 0}, "mean_difference": -2.97, "mean_absolute_difference_as_percent_of_the_mean_size": 3.0, "mean_absolute_difference_in_changes_between_members_as_percent_of_their_mean_size": 8.3}, "r²SCAN-D4 against ωB97M-V": {"on_each_member's_sign": {"agree": 6, "disagree": 0}, "on_each_pair's_order": {"agree": 15, "disagree": 0}, "mean_difference": -6.67, "mean_absolute_difference_as_percent_of_the_mean_size": 4.9, "mean_absolute_difference_in_changes_between_members_as_percent_of_their_mean_size": 11.6}, "LC-ωPBE-D3(BJ) against ωB97M-V": {"on_each_member's_sign": {"agree": 6, "disagree": 0}, "on_each_pair's_order": {"agree": 15, "disagree": 0}, "mean_difference": 12.3, "mean_absolute_difference_as_percent_of_the_mean_size": 9.0, "mean_absolute_difference_in_changes_between_members_as_percent_of_their_mean_size": 6.4}, "ωB97M-V in C-PCM against ωB97M-V": {"on_each_member's_sign": {"agree": 6, "disagree": 0}, "on_each_pair's_order": {"agree": 15, "disagree": 0}, "mean_difference": 10.4, "mean_absolute_difference_as_percent_of_the_mean_size": 7.7, "mean_absolute_difference_in_changes_between_members_as_percent_of_their_mean_size": 13.8}, "CCSD(T) against ωB97M-V": {"on_each_member's_sign": {"agree": 5, "disagree": 0}, "on_each_pair's_order": {"agree": 9, "disagree": 0, "too_close_to_tell": 1}, "mean_difference": 13.1, "mean_absolute_difference_as_percent_of_the_mean_size": 10.1, "mean_absolute_difference_in_changes_between_members_as_percent_of_their_mean_size": 10.4}}}, {"quantity": "the path's highest free energy above the separate reactants at 25 °C, in kJ/mol", "methods_and_checks": ["Each cluster is a free molecule, whose name gives the bond that breaks after a dash, or as atoms 1 and 2 of its SMILES, and one step's rate isn't a film's etch rate. The functionals' values are def2-TZVPD single points by PySCF 2.15.1, in SMD water unless another continuum is named, on B3LYP-D4's structures, which a learned potential proposed, and with B3LYP-D4's vibrations. Any CCSD(T) is Psi4 1.11's DLPNO, with MP2's correction to the basis limit and ωB97M-V's solvation. The separate reactants are the cluster alone, and the etchant with its waters, each at 1 mol/L but for water, which is pure. Every method's barrier is along the path whose top is the lowest found by ωB97M-V, though it may start from a minimum beside that path, and every method's highest free energy is on that same path, which needn't be the lowest by the other methods. These calculations missed their check against measurements. ωB97M-V's barriers are 13 kJ/mol (17%) off on average for molecules in water, and order 49 of 53 clearly different pairs rightly, but its differences are about as far off as the measured ones are large. Against films' etch rates it's 27 kJ/mol (30%) off for Si, Ge and their compounds, and 44 (54%) too low for metals' oxides. It orders only 24 of 35 clear pairs of films rightly, and wrongly makes nitride faster than silica in dilute HF, and Ge slower than Si in H₂O₂."], "members": [{"member": "SiH₃–SiH₃", "ωB97M-V": 132.0, "PBE0-D3(BJ)": 127.3, "r²SCAN-D4": 124.6, "LC-ωPBE-D3(BJ)": 141.9, "CCSD(T)": 149.2, "ωB97M-V in C-PCM": 143.1}, {"member": "SiH₃–GeH₃", "ωB97M-V": 107.8, "PBE0-D3(BJ)": 100.8, "r²SCAN-D4": 96.5, "LC-ωPBE-D3(BJ)": 117.9, "CCSD(T)": 121.2, "ωB97M-V in C-PCM": 116.7}, {"member": "GeH₃–SiH₃", "ωB97M-V": 195.6, "PBE0-D3(BJ)": 194.1, "r²SCAN-D4": 195.5, "LC-ωPBE-D3(BJ)": 207.3, "CCSD(T)": 213.7, "ωB97M-V in C-PCM": 210.5}, {"member": "GeH₃–GeH₃", "ωB97M-V": 165.8, "PBE0-D3(BJ)": 169.1, "r²SCAN-D4": 165.3, "LC-ωPBE-D3(BJ)": 182.2, "ωB97M-V in C-PCM": 184.1}, {"member": "SiH₃–SnH₃", "ωB97M-V": 76.5, "PBE0-D3(BJ)": 73.8, "r²SCAN-D4": 67.0, "LC-ωPBE-D3(BJ)": 92.0, "CCSD(T)": 84.9, "ωB97M-V in C-PCM": 77.9}, {"member": "GeH₃–SnH₃", "ωB97M-V": 140.6, "PBE0-D3(BJ)": 135.4, "r²SCAN-D4": 129.4, "LC-ωPBE-D3(BJ)": 151.0, "CCSD(T)": 149.1, "ωB97M-V in C-PCM": 148.6}], "agreement": {"margin": 4.0, "all methods": {"on_each_member's_sign": {"agree": 6, "disagree": 0}, "on_each_pair's_order": {"agree": 14, "disagree": 0, "too_close_to_tell": 1}}, "PBE0-D3(BJ) against ωB97M-V": {"on_each_member's_sign": {"agree": 6, "disagree": 0}, "on_each_pair's_order": {"agree": 15, "disagree": 0}, "mean_difference": -2.97, "mean_absolute_difference_as_percent_of_the_mean_size": 3.0, "mean_absolute_difference_in_changes_between_members_as_percent_of_their_mean_size": 8.3}, "r²SCAN-D4 against ωB97M-V": {"on_each_member's_sign": {"agree": 6, "disagree": 0}, "on_each_pair's_order": {"agree": 15, "disagree": 0}, "mean_difference": -6.67, "mean_absolute_difference_as_percent_of_the_mean_size": 4.9, "mean_absolute_difference_in_changes_between_members_as_percent_of_their_mean_size": 11.6}, "LC-ωPBE-D3(BJ) against ωB97M-V": {"on_each_member's_sign": {"agree": 6, "disagree": 0}, "on_each_pair's_order": {"agree": 15, "disagree": 0}, "mean_difference": 12.3, "mean_absolute_difference_as_percent_of_the_mean_size": 9.0, "mean_absolute_difference_in_changes_between_members_as_percent_of_their_mean_size": 6.4}, "ωB97M-V in C-PCM against ωB97M-V": {"on_each_member's_sign": {"agree": 6, "disagree": 0}, "on_each_pair's_order": {"agree": 15, "disagree": 0}, "mean_difference": 10.4, "mean_absolute_difference_as_percent_of_the_mean_size": 7.7, "mean_absolute_difference_in_changes_between_members_as_percent_of_their_mean_size": 13.8}, "CCSD(T) against ωB97M-V": {"on_each_member's_sign": {"agree": 5, "disagree": 0}, "on_each_pair's_order": {"agree": 9, "disagree": 0, "too_close_to_tell": 1}, "mean_difference": 13.1, "mean_absolute_difference_as_percent_of_the_mean_size": 10.1, "mean_absolute_difference_in_changes_between_members_as_percent_of_their_mean_size": 10.4}}}, {"quantity": "the free energy of the whole reaction with the neutral reagent, between separate molecules with no explicit water at 25 °C, in kJ/mol", "methods_and_checks": ["Each cluster is a free molecule, whose name gives the bond that breaks after a dash, or as atoms 1 and 2 of its SMILES, and one step's rate isn't a film's etch rate. The functionals' values are def2-TZVPD single points by PySCF 2.15.1, in SMD water unless another continuum is named, on B3LYP-D4's structures, which a learned potential proposed, and with B3LYP-D4's vibrations. Any CCSD(T) is Psi4 1.11's DLPNO, with MP2's correction to the basis limit and ωB97M-V's solvation. The separate reactants are the cluster alone, and the etchant with its waters, each at 1 mol/L but for water, which is pure.", "Against eight measured equilibria, ωB97M-V's net reactions are 28 kJ/mol (109%) too favourable for the four in which HF replaces a borate's OH, and 6 (47%) off on average for the rest."], "members": [{"member": "SiH₃–SiH₃", "ωB97M-V": -83.8, "PBE0-D3(BJ)": -62.8, "r²SCAN-D4": -75.6, "LC-ωPBE-D3(BJ)": -70.0, "CCSD(T)": -78.4, "ωB97M-V in C-PCM": -87.9}, {"member": "SiH₃–GeH₃", "ωB97M-V": -68.0, "PBE0-D3(BJ)": -51.5, "r²SCAN-D4": -63.0, "LC-ωPBE-D3(BJ)": -59.4, "CCSD(T)": -63.8, "ωB97M-V in C-PCM": -72.0}, {"member": "GeH₃–SiH₃", "ωB97M-V": -11.3, "PBE0-D3(BJ)": 3.7, "r²SCAN-D4": -5.9, "LC-ωPBE-D3(BJ)": -3.1, "CCSD(T)": -4.5, "ωB97M-V in C-PCM": -10.2}, {"member": "GeH₃–GeH₃", "ωB97M-V": 3.9, "PBE0-D3(BJ)": 15.5, "r²SCAN-D4": 6.5, "LC-ωPBE-D3(BJ)": 7.5, "CCSD(T)": 9.5, "ωB97M-V in C-PCM": 4.6}, {"member": "SiH₃–SnH₃", "ωB97M-V": -59.1, "PBE0-D3(BJ)": -42.0, "r²SCAN-D4": -54.1, "LC-ωPBE-D3(BJ)": -51.2, "CCSD(T)": -53.8, "ωB97M-V in C-PCM": -63.1}, {"member": "GeH₃–SnH₃", "ωB97M-V": 16.8, "PBE0-D3(BJ)": 28.8, "r²SCAN-D4": 19.7, "LC-ωPBE-D3(BJ)": 19.4, "CCSD(T)": 24.6, "ωB97M-V in C-PCM": 17.3}], "agreement": {"margin": 4.0, "all methods": {"on_each_member's_sign": {"agree": 4, "disagree": 0, "too_close_to_tell": 2}, "on_each_pair's_order": {"agree": 15, "disagree": 0}}, "PBE0-D3(BJ) against ωB97M-V": {"on_each_member's_sign": {"agree": 4, "disagree": 0, "too_close_to_tell": 2}, "on_each_pair's_order": {"agree": 15, "disagree": 0}, "mean_difference": 15.5, "mean_absolute_difference_as_percent_of_the_mean_size": 38.4, "mean_absolute_difference_in_changes_between_members_as_percent_of_their_mean_size": 8.3}, "r²SCAN-D4 against ωB97M-V": {"on_each_member's_sign": {"agree": 5, "disagree": 0, "too_close_to_tell": 1}, "on_each_pair's_order": {"agree": 15, "disagree": 0}, "mean_difference": 4.85, "mean_absolute_difference_as_percent_of_the_mean_size": 12.0, "mean_absolute_difference_in_changes_between_members_as_percent_of_their_mean_size": 4.6}, "LC-ωPBE-D3(BJ) against ωB97M-V": {"on_each_member's_sign": {"agree": 4, "disagree": 0, "too_close_to_tell": 2}, "on_each_pair's_order": {"agree": 15, "disagree": 0}, "mean_difference": 7.45, "mean_absolute_difference_as_percent_of_the_mean_size": 18.4, "mean_absolute_difference_in_changes_between_members_as_percent_of_their_mean_size": 9.3}, "CCSD(T) against ωB97M-V": {"on_each_member's_sign": {"agree": 5, "disagree": 0, "too_close_to_tell": 1}, "on_each_pair's_order": {"agree": 15, "disagree": 0}, "mean_difference": 5.85, "mean_absolute_difference_as_percent_of_the_mean_size": 14.5, "mean_absolute_difference_in_changes_between_members_as_percent_of_their_mean_size": 3.0}, "ωB97M-V in C-PCM against ωB97M-V": {"on_each_member's_sign": {"agree": 5, "disagree": 0, "too_close_to_tell": 1}, "on_each_pair's_order": {"agree": 15, "disagree": 0}, "mean_difference": -1.63, "mean_absolute_difference_as_percent_of_the_mean_size": 5.9, "mean_absolute_difference_in_changes_between_members_as_percent_of_their_mean_size": 5.8}}}]}